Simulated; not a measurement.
{"formula": "BiMg2O2(AsO4)", "space_group": "Cmcm", "property": "shifts of the vibrations at Γ with pressure", "method": {"name": "harmonic modes at Γ, from force constants by perturbation theory in r²SCAN, in cells with 2% less and more volume, with the shape and atoms relaxed", "program": "The DFT code, with our own scripts for the modes and their slopes", "known_error": "In our tests on 14 insulators without moments, half of 62 measured slopes, all under 10 cm⁻¹ per GPa, were met within 0.4, and nine in ten within 1.1."}, "notes": ["A Grüneisen parameter is −d ln ν/d ln V, and a slope is that times the frequency over the bulk modulus, both at zero pressure and 0 K.", "A line whose frequency is imaginary or zero is given no shift.", "Under 50 cm⁻¹ neither a Grüneisen parameter nor a slope counts as a value, since a small error in the forces can change them much.", "In our tests, two codes' Grüneisen parameters differed by up to 0.15 for lines above 170 cm⁻¹, and mostly by up to 0.4 for those from 90 to 150, and none under 90 was compared. For a line near 90 cm⁻¹ that pressure softens fast, they were −5.9 and −4.4.", "Polar modes are taken at their transverse frequencies.", "A negative frequency is an imaginary one.", "Wavevectors q are in the reciprocal axes of the conventional cell. After ≡ comes the shortest equivalent one.", "The vibrations are calculated without spin–orbit coupling, which can shift them with such heavy atoms.", "The remaining notes are on the crystal's structure and ground state.", "With spin–orbit coupling a gap in r²SCAN is usually too narrow, so it needn't be nearer the real one than the gap without."], "caution": "Some of these results are doubtful; see the notes after them.", "structure": {"cell": {"a": 7.895, "b": 12.276, "c": 5.4}, "sites": [["Bi", "4c", 0, 0.093, 0.25], ["Mg", "8g", 0.1951, 0.4081, 0.25], ["As", "4c", 0, 0.6982, 0.25], ["O", "8e", 0.1696, 0, 0], ["O", "8f", 0, 0.3825, 0.0051], ["O", "8g", 0.1759, 0.7729, 0.25]], "relaxed_in": "r²SCAN", "starting_structure": "a calculated one from the Materials Project"}, "values": {"highest_mode_slope_cm-1_per_GPa": null, "highest_mode_gruneisen_parameter": null, "least_gruneisen_parameter_of_modes_from_50_cm-1": null, "modes": [{"frequency_cm-1": -33, "symmetry": "B1g", "allowed_in": "Raman", "gruneisen_parameter": null, "slope_cm-1_per_GPa": null, "kinetic_energy_and_motion": "O 75%; turns AsO₄ groups"}, {"frequency_cm-1": 28, "symmetry": "B3u", "allowed_in": "infrared", "gruneisen_parameter": null, "slope_cm-1_per_GPa": null, "kinetic_energy_and_motion": "O 62%, Bi 19%, As 19%"}, {"frequency_cm-1": 45, "symmetry": "B1u", "allowed_in": "infrared", "gruneisen_parameter": null, "slope_cm-1_per_GPa": null, "kinetic_energy_and_motion": "O 66%, Bi 21%"}, {"frequency_cm-1": 82, "symmetry": "B1u", "allowed_in": "infrared", "gruneisen_parameter": null, "slope_cm-1_per_GPa": null, "kinetic_energy_and_motion": "O 64%, Bi 21%"}, {"frequency_cm-1": 85, "symmetry": "B1g", "allowed_in": "Raman", "gruneisen_parameter": null, "slope_cm-1_per_GPa": null, "kinetic_energy_and_motion": "Bi 82%"}, {"frequency_cm-1": 88, "symmetry": "B3g", "allowed_in": "Raman", "gruneisen_parameter": null, "slope_cm-1_per_GPa": null, "kinetic_energy_and_motion": "O 50%, As 26%"}, {"frequency_cm-1": 110, "symmetry": "B2u", "allowed_in": "infrared", "gruneisen_parameter": null, "slope_cm-1_per_GPa": null, "kinetic_energy_and_motion": "Bi 45%, As 25%, O 23%"}, {"frequency_cm-1": 138, "symmetry": "Au", "allowed_in": "neither Raman nor infrared", "gruneisen_parameter": null, "slope_cm-1_per_GPa": null, "kinetic_energy_and_motion": "O 100%; turns AsO₄ groups"}, {"frequency_cm-1": 145, "symmetry": "Ag", "allowed_in": "Raman", "gruneisen_parameter": null, "slope_cm-1_per_GPa": null, "kinetic_energy_and_motion": "Bi 90%"}, {"frequency_cm-1": 145, "symmetry": "B1g", "allowed_in": "Raman", "gruneisen_parameter": null, "slope_cm-1_per_GPa": null, "kinetic_energy_and_motion": "As 41%, Mg 27%, O 24%"}, {"frequency_cm-1": 146, "symmetry": "B3g", "allowed_in": "Raman", "gruneisen_parameter": null, "slope_cm-1_per_GPa": null, "kinetic_energy_and_motion": "Bi 80%, O 19%"}, {"frequency_cm-1": 153, "symmetry": "B2g", "allowed_in": "Raman", "gruneisen_parameter": null, "slope_cm-1_per_GPa": null, "kinetic_energy_and_motion": "O 56%, Mg 44%"}, {"frequency_cm-1": 168, "symmetry": "Ag", "allowed_in": "Raman", "gruneisen_parameter": null, "slope_cm-1_per_GPa": null, "kinetic_energy_and_motion": "As 53%, O 28%; shifts AsO₄ groups"}, {"frequency_cm-1": 171, "symmetry": "B3u", "allowed_in": "infrared", "gruneisen_parameter": null, "slope_cm-1_per_GPa": null, "kinetic_energy_and_motion": "O 42%, Mg 25%, Bi 21%"}, {"frequency_cm-1": 178, "symmetry": "B3g", "allowed_in": "Raman", "gruneisen_parameter": null, "slope_cm-1_per_GPa": null, "kinetic_energy_and_motion": "O 64%, As 30%"}, {"frequency_cm-1": 241, "symmetry": "B1u", "allowed_in": "infrared", "gruneisen_parameter": null, "slope_cm-1_per_GPa": null, "kinetic_energy_and_motion": "O 54%, Mg 39%"}, {"frequency_cm-1": 253, "symmetry": "B2g", "allowed_in": "Raman", "gruneisen_parameter": null, "slope_cm-1_per_GPa": null, "kinetic_energy_and_motion": "O 91%; turns AsO₄ groups"}, {"frequency_cm-1": 259, "symmetry": "B1g", "allowed_in": "Raman", "gruneisen_parameter": null, "slope_cm-1_per_GPa": null, "kinetic_energy_and_motion": "Mg 75%, O 24%"}, {"frequency_cm-1": 277, "symmetry": "B2u", "allowed_in": "infrared", "gruneisen_parameter": null, "slope_cm-1_per_GPa": null, "kinetic_energy_and_motion": "O 74%, Mg 19%; bends AsO₄ groups"}, {"frequency_cm-1": 284, "symmetry": "Ag", "allowed_in": "Raman", "gruneisen_parameter": null, "slope_cm-1_per_GPa": null, "kinetic_energy_and_motion": "O 60%, Mg 33%; bends AsO₄ groups"}, {"frequency_cm-1": 303, "symmetry": "B1u", "allowed_in": "infrared", "gruneisen_parameter": null, "slope_cm-1_per_GPa": null, "kinetic_energy_and_motion": "O 88%"}, {"frequency_cm-1": 308, "symmetry": "Au", "allowed_in": "neither Raman nor infrared", "gruneisen_parameter": null, "slope_cm-1_per_GPa": null, "kinetic_energy_and_motion": "Mg 77%, O 23%"}, {"frequency_cm-1": 318, "symmetry": "B3u", "allowed_in": "infrared", "gruneisen_parameter": null, "slope_cm-1_per_GPa": null, "kinetic_energy_and_motion": "Mg 76%"}, {"frequency_cm-1": 328, "symmetry": "B3g", "allowed_in": "Raman", "gruneisen_parameter": null, "slope_cm-1_per_GPa": null, "kinetic_energy_and_motion": "O 55%, Mg 39%"}, {"frequency_cm-1": 334, "symmetry": "Ag", "allowed_in": "Raman", "gruneisen_parameter": null, "slope_cm-1_per_GPa": null, "kinetic_energy_and_motion": "O 74%, Mg 20%; bends AsO₄ groups"}, {"frequency_cm-1": 334, "symmetry": "B2u", "allowed_in": "infrared", "gruneisen_parameter": null, "slope_cm-1_per_GPa": null, "kinetic_energy_and_motion": "O 61%, Mg 36%; bends AsO₄ groups"}, {"frequency_cm-1": 334, "symmetry": "Au", "allowed_in": "neither Raman nor infrared", "gruneisen_parameter": null, "slope_cm-1_per_GPa": null, "kinetic_energy_and_motion": "O 84%, Mg 16%"}, {"frequency_cm-1": 338, "symmetry": "B1u", "allowed_in": "infrared", "gruneisen_parameter": null, "slope_cm-1_per_GPa": null, "kinetic_energy_and_motion": "O 72%, As 25%"}, {"frequency_cm-1": 350, "symmetry": "B1g", "allowed_in": "Raman", "gruneisen_parameter": null, "slope_cm-1_per_GPa": null, "kinetic_energy_and_motion": "O 55%, Mg 29%, As 16%"}, {"frequency_cm-1": 358, "symmetry": "B2g", "allowed_in": "Raman", "gruneisen_parameter": null, "slope_cm-1_per_GPa": null, "kinetic_energy_and_motion": "O 74%, Mg 26%; stretches Mg–O"}, {"frequency_cm-1": 377, "symmetry": "B2u", "allowed_in": "infrared", "gruneisen_parameter": null, "slope_cm-1_per_GPa": null, "kinetic_energy_and_motion": "Mg 49%, O 29%, As 21%"}, {"frequency_cm-1": 384, "symmetry": "B2u", "allowed_in": "infrared", "gruneisen_parameter": null, "slope_cm-1_per_GPa": null, "kinetic_energy_and_motion": "Mg 61%, O 27%"}, {"frequency_cm-1": 385, "symmetry": "B3u", "allowed_in": "infrared", "gruneisen_parameter": null, "slope_cm-1_per_GPa": null, "kinetic_energy_and_motion": "Mg 61%, As 21%, O 17%; stretches Mg–O"}, {"frequency_cm-1": 386, "symmetry": "B2g", "allowed_in": "Raman", "gruneisen_parameter": null, "slope_cm-1_per_GPa": null, "kinetic_energy_and_motion": "O 89%"}, {"frequency_cm-1": 389, "symmetry": "B1g", "allowed_in": "Raman", "gruneisen_parameter": null, "slope_cm-1_per_GPa": null, "kinetic_energy_and_motion": "O 66%, Mg 34%; stretches Mg–O"}, {"frequency_cm-1": 393, "symmetry": "Ag", "allowed_in": "Raman", "gruneisen_parameter": null, "slope_cm-1_per_GPa": null, "kinetic_energy_and_motion": "Mg 70%, O 27%"}, {"frequency_cm-1": 408, "symmetry": "B3g", "allowed_in": "Raman", "gruneisen_parameter": null, "slope_cm-1_per_GPa": null, "kinetic_energy_and_motion": "Mg 48%, O 32%, As 19%"}, {"frequency_cm-1": 416, "symmetry": "B1u", "allowed_in": "infrared", "gruneisen_parameter": null, "slope_cm-1_per_GPa": null, "kinetic_energy_and_motion": "O 52%, Mg 39%; stretches Mg–O"}, {"frequency_cm-1": 422, "symmetry": "B3u", "allowed_in": "infrared", "gruneisen_parameter": null, "slope_cm-1_per_GPa": null, "kinetic_energy_and_motion": "O 77%, Mg 18%; stretches Mg–O"}, {"frequency_cm-1": 440, "symmetry": "Au", "allowed_in": "neither Raman nor infrared", "gruneisen_parameter": null, "slope_cm-1_per_GPa": null, "kinetic_energy_and_motion": "O 94%; stretches Mg–O"}, {"frequency_cm-1": 447, "symmetry": "Ag", "allowed_in": "Raman", "gruneisen_parameter": null, "slope_cm-1_per_GPa": null, "kinetic_energy_and_motion": "O 45%, Mg 43%"}, {"frequency_cm-1": 449, "symmetry": "B2g", "allowed_in": "Raman", "gruneisen_parameter": null, "slope_cm-1_per_GPa": null, "kinetic_energy_and_motion": "O 91%; stretches Mg–O"}, {"frequency_cm-1": 478, "symmetry": "B3g", "allowed_in": "Raman", "gruneisen_parameter": null, "slope_cm-1_per_GPa": null, "kinetic_energy_and_motion": "O 99%"}, {"frequency_cm-1": 509, "symmetry": "B2u", "allowed_in": "infrared", "gruneisen_parameter": null, "slope_cm-1_per_GPa": null, "kinetic_energy_and_motion": "O 84%; stretches Mg–O"}, {"frequency_cm-1": 520, "symmetry": "B3u", "allowed_in": "infrared", "gruneisen_parameter": null, "slope_cm-1_per_GPa": null, "kinetic_energy_and_motion": "O 81%; bends AsO₄ groups"}, {"frequency_cm-1": 539, "symmetry": "B1g", "allowed_in": "Raman", "gruneisen_parameter": null, "slope_cm-1_per_GPa": null, "kinetic_energy_and_motion": "O 69%, Mg 20%; bends AsO₄ groups"}, {"frequency_cm-1": 550, "symmetry": "B1g", "allowed_in": "Raman", "gruneisen_parameter": null, "slope_cm-1_per_GPa": null, "kinetic_energy_and_motion": "O 95%; stretches Mg–O"}, {"frequency_cm-1": 562, "symmetry": "Ag", "allowed_in": "Raman", "gruneisen_parameter": null, "slope_cm-1_per_GPa": null, "kinetic_energy_and_motion": "O 82%, Mg 17%; stretches Mg–O"}, {"frequency_cm-1": 594, "symmetry": "B2u", "allowed_in": "infrared", "gruneisen_parameter": null, "slope_cm-1_per_GPa": null, "kinetic_energy_and_motion": "O 97%"}, {"frequency_cm-1": 783, "symmetry": "B1u", "allowed_in": "infrared", "gruneisen_parameter": null, "slope_cm-1_per_GPa": null, "kinetic_energy_and_motion": "O 81%, As 19%; stretches As–O antisymmetrically"}, {"frequency_cm-1": 804, "symmetry": "B3g", "allowed_in": "Raman", "gruneisen_parameter": null, "slope_cm-1_per_GPa": null, "kinetic_energy_and_motion": "O 81%, As 19%; stretches As–O antisymmetrically"}, {"frequency_cm-1": 857, "symmetry": "B2u", "allowed_in": "infrared", "gruneisen_parameter": null, "slope_cm-1_per_GPa": null, "kinetic_energy_and_motion": "O 90%; stretches As–O"}, {"frequency_cm-1": 866, "symmetry": "Ag", "allowed_in": "Raman", "gruneisen_parameter": null, "slope_cm-1_per_GPa": null, "kinetic_energy_and_motion": "O 89%; stretches As–O"}, {"frequency_cm-1": 919, "symmetry": "B3u", "allowed_in": "infrared", "gruneisen_parameter": null, "slope_cm-1_per_GPa": null, "kinetic_energy_and_motion": "O 84%, As 15%; stretches As–O antisymmetrically"}, {"frequency_cm-1": 926, "symmetry": "Ag", "allowed_in": "Raman", "gruneisen_parameter": null, "slope_cm-1_per_GPa": null, "kinetic_energy_and_motion": "O 93%; stretches As–O"}, {"frequency_cm-1": 934, "symmetry": "B1g", "allowed_in": "Raman", "gruneisen_parameter": null, "slope_cm-1_per_GPa": null, "kinetic_energy_and_motion": "O 82%, As 17%; stretches As–O antisymmetrically"}, {"frequency_cm-1": 942, "symmetry": "B2u", "allowed_in": "infrared", "gruneisen_parameter": null, "slope_cm-1_per_GPa": null, "kinetic_energy_and_motion": "O 92%; stretches As–O"}], "bulk_modulus_GPa": 86, "percent_change_of_axes_for_1_percent_of_volume": {"a": 0.28, "b": 0.52, "c": 0.2}}, "ground_state": {"method": "r²SCAN", "program": "dft", "energy_above_hull_meV_per_atom": 12, "magnetic_order": "none"}, "notes_on_the_results": {"notes": ["An imaginary frequency means that in r²SCAN the crystal would distort along that vibration. Moving the atoms along the vibration at 33i cm⁻¹ would lower the space group to P2_1/m.", "No shift counts as a value, since the structure is unstable as calculated.", "Its harmonic spectrum, by frozen waves, has a mode of 59i cm⁻¹ at the zone-boundary point q = (1, 0, 0) ≡ (0, 1, 0), so the crystal may distort at 0 K, and all of this is for the undistorted structure.", "The remaining notes are on the crystal's structure and ground state.", "Without spin–orbit coupling, a wide gap in r²SCAN of an oxide of Bi is typically within about 10% of the measured edge of absorption."]}, "run_times": {"this_property": ["r²SCAN relaxation in a fixed cell, 6 runs (20 atoms, 175 k-points): from 10 s (3 steps) to 23 s (6 steps) on 16 vCPUs (AMD EPYC), summing to 1.7 min.", "r²SCAN DFPT Γ-point phonons with their ground state, 3 runs (20 atoms, 48 k-points): 33 to 40 s each on 16 vCPUs (AMD EPYC), summing to 1.8 min.", "Together these used 55 vCPU-minutes."]}}